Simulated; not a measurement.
{"formula": "Cu3Au8Al2", "space_group": "C2/m", "property": "optical response and colour of a metal", "method": {"name": "r²SCAN", "program": "dft", "known_error": "In our tests on 21 metals, its reflectance near 633 nm missed the measured one by 4 percentage points in the median, but by 19 to 28 in copper, TiN and AuAl₂, and in an earlier test by 38 in VN."}, "notes": ["The spectrum is that of independent particles, without local fields or spin–orbit coupling. The free electrons' damping isn't calculated, but taken as 0.1 eV. The transitions between bands are smeared by 0.1 eV, and their lifetimes, which would smooth peaks and dips, are left out.", "A reflectance is a flat surface's at normal incidence, and the colour is that of its mirror reflection in daylight. They and ε are means over polarisations. The film is free-standing and has that mean ε, and the sunlight is AM1.5G. The sphere is far smaller than the wavelength, and a value for a range is a mean over photon energy.", "r²SCAN puts the filled d bands of Cu and Au too high, so any transitions from them begin too low, in a true metal by some tenths of an eV.", "The lowest plasmon is taken as the first energy at which ε₁ rises through zero with an ε₂ under 2, or under 5 if that zero is sharp."], "values": {"unscreened_plasma_energy_of_free_electrons_eV": 4.74, "least_unscreened_plasma_energy_over_polarisations_eV": 4.36, "polarisation_of_plasmon_and_onset": "in the direction in which the crystal conducts best", "lowest_plasmon_eV": null, "interband_onset_eV": null, "reflectance_percent": {"450 nm": 55, "550 nm": 62, "633 nm": 67, "650 nm": 68}, "permittivity_at_633_nm": {"ε1": -11, "ε2": 14}, "interband_ε2": {"0.5 eV": 124, "0.75 eV": 73, "1 eV": 48, "1.25 eV": 31, "1.5 eV": 22, "2 eV": 14, "3 eV": 11, "5 eV": 5.0}, "plasmonic_quality_−ε1/ε2_at_633_nm": 0.74, "colour_CIELAB": {"L*": 83, "a*": 0, "b*": 7, "C*": 7}, "sunlight_absorbed_by_an_opaque_piece_percent": 30, "daylight_through_a_10_nm_film_percent": 29, "width_of_hyperbolic_range_eV": 0.0, "absorption_of_a_small_sphere_in_water_um2_per_um3": {"400 to 700 nm": 20, "700 to 1350 nm": 3.6}, "mean_interband_ε2_from_800_to_2500_nm": 53}, "structure": {"cell": {"a": 10.889, "b": 7.328, "c": 5.522, "beta": 99.38}, "sites": [["Cu", "2a", 0, 0, 0], ["Cu", "4h", 0, 0.1673, 0.5], ["Au", "4i", 0.1941, 0, 0.3206], ["Au", "4i", 0.4133, 0, 0.6505], ["Au", "8j", 0.1222, 0.3035, 0.9184], ["Al", "4i", 0.1955, 0, 0.7761]], "relaxed_in": "r²SCAN", "starting_structure": "a calculated one from the Alexandria database"}, "ground_state": {"method": "r²SCAN", "program": "dft", "energy_above_hull_meV_per_atom": 59, "magnetic_order": "none"}, "notes_on_the_results": {"notes": ["The free electrons' plasma energy is 4.74 eV (5.2 at 25° from a, 4.6 at 15° from c and 4.4 along b). The plasmon is given for light polarised in the direction in which the crystal conducts best. That polarisation's ε₁ first rises through zero at 6.63 eV, but with an ε₂ of 3.5 that is too damped to count as a plasmon. With such a loss a zero counts only if its width is under a fifth of its energy, and this one's width is more than that energy. That polarisation has no plasmon up to 22 eV.", "For light polarised in the direction in which the crystal conducts best, the ε₂ of the transitions between bands is already over 1 at 0.3 eV, the lowest energy that is looked at, so no onset is given.", "At 633 nm, by axis, ε is −15 + 12i perpendicular to the bc plane, −11 + 16i along b and −6.4 + 15i along c. Depending on the polarisation, the reflectance runs from 59 to 75%, a contrast of 16 points.", "The absorption of a small sphere of it in water has no strong, clear peak between 0.5 and 5 eV, but rises to 91 μm² per μm³ by 5 eV. The sphere's plasmon needs ε₁ near −3.5 and a small ε₂.", "From 6.62 eV to 8 eV, the highest that is looked at, ε₁ is negative for one polarisation and positive for another. But to count as hyperbolic it has to be larger in size than ε₂ in both, and no such range is 0.05 eV wide. Within that stretch it comes nearest at 7.48 eV, where ε is −0.33 + 3.3i at 13° from c and 0.34 + 3.3i along b."]}, "run_times": {"this_property": ["r²SCAN single point with independent-particle optics (13 atoms, 288 k-points, 174 bands, k·p interpolation between the k-points): 2.2 min on 16 vCPUs (Intel Xeon)."]}}